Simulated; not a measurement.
{"subject": "A step of wet etching: the Si–O bond of Si(OSiH₃)₂(OH)–OSiH₃, attacked in water by acetic acid, with 3 further water molecules", "context": "The cluster is a free molecule that stands for one site of SiO₂, with no lattice to hold it. The etchant is met in etchants and developers with acetic acid. Clusters and etchants are crossed systematically, so this needn't be a workable etch, and one step's rate isn't a film's etch rate.", "cluster_smiles": "O[Si:1](O[SiH3])(O[SiH3])[O:2][SiH3]", "etchant_smiles": "[OH:3]C(C)=O", "numbered_atoms": "1 is the centre, 2 leaves it, and 3 or an atom like it attacks. Protons on N, O, S and halogens are free to move, so the names are of the starting forms.", "total_charge": 0, "method": {"search": "A learned potential (OrbMol-v2), with a correction for the solvent that we fitted to DFT, searched at random for the complexes, intermediates and saddles, with protons passing directly or by way of the other molecules. It kept only paths on which the named etchant breaks the named bond, though a water may bind the centre too, and which leave the cluster's other bonds whole. So an attack by another of the molecules, on another bond or on a capping group may be faster. Most of that search ran on a quicker network that we taught to copy the potential, which then refined the lowest. All structures are closed shells, so no path by way of radicals, or of the solid's own electrons and holes, was searched.", "structures_and_vibrations": "B3LYP-D4 in PySCF, in a C-PCM continuum of water with SMD's radii (but at least 2 Å for metals), then converged the lowest candidates, followed each saddle downhill to both its ends by relaxations in short steps, and gave the vibrations, by differences of its forces. Its basis is def2-SVP on H to F, and def2-TZVP on heavier atoms without the main groups' f functions, with diffuse functions on N, chalcogens and halogens. Every structure, vibration and energy here is from DFT or beyond. ", "energies": "Final energies are single points by PySCF, in the def2-TZVPD basis with density fitting, in SMD's continuum of water at 25 °C, with SMD18's radii for Br and I and at least 2 Å for each metal. Elements past Kr have def2's scalar-relativistic core potentials, and there is no other relativity, no spin–orbit coupling and no counterpoise correction. The second continuum is C-PCM, with 1.2 times the van der Waals radii (1.32 Å for H, and at least 2.4 Å for metals) and no surface tensions. The values in a vacuum are on the same structures. There most ions with two or more negative charges don't bind their last electrons, which only the basis holds in. CCSD(T) is a composite estimate of its basis limit in a vacuum, with ωB97M-V's solvation energy added: Hartree–Fock in quadruple zeta, MP2's correlation extrapolated from triple and quadruple zeta (both by PySCF), and Psi4's DLPNO-CCSD(T) less its local MP2 in triple zeta, with its normal cut-offs, but for a tight one on pairs and looser ones on triples. The bases are jun-cc-pV(n+d)Z for H, B to F and Al to Cl, cc-pwCVnZ for the d block, and aug-cc-pwCVnZ less its highest diffuse shell for the heavier p block, with core potentials from Cu on. The d block's outer cores and the heavier p block's d shells are correlated, and other cores are frozen. On 14 small reactions of ours, the local approximation was 0.014 eV (0.6% of their mean size) from canonical CCSD(T) on average, and at most 0.04 eV (3%), and bound every complex a little too weakly.", "charges_and_bond_orders": "Charges, Wiberg's bond orders (both in intrinsic atomic orbitals) and frontier levels are ωB97M-V's in SMD. Atoms are numbered by their lines in that point's own structure, and angles are in degrees.", "free_energies": "A free energy adds to each method's energy the zero-point and thermal terms of a rigid rotor and harmonic oscillator, with Grimme's free-rotor entropy for soft modes, at 1 mol/L. Each state is the lowest arrangement that was found for it, with no symmetry number or entropy of conformers, so values are for one bond. Changes of conformer and of hydrogen bonds, the moves of protons away from an intermediate's centre or within the reactants' and products' complexes, and a metal's uptake of water are all taken to be fast.", "barriers_and_rates": "The barrier is the largest rise in free energy along the path, from the separate reactants, their complex, or any intermediate that is reached before that rise's top. B3LYP-D4, with estimated thermal terms, judges which minima off the path are so reached. But where such a minimum seemed deep enough to raise the barrier, and its way in lay within about 30 kJ/mol of that top, ωB97M-V at 25 °C settles it for all methods. Every method's barrier is along the path that is lowest by ωB97M-V, which needn't be its own lowest. Rates are Eyring's, with no tunnelling or recrossing. The continuum is that of pure water at 25 °C at every temperature, which is a rough stand-in for a hot or concentrated bath, and its own entropy is counted in the energy. Bringing molecules together costs a gas's entropy here, so a barrier from the separate reactants probably grows too fast with temperature, by roughly 15 kJ/mol in 100 K, and these rates give no reliable activation energy."}, "known_errors": "These calculations missed their check against measurements, in every method. On 31 measured rates of molecules in water, ωB97M-V's barriers are 13 kJ/mol (17%) off on average, which is over a hundredfold in rate. It orders 49 of 53 clearly different pairs of molecules' rates rightly, but its differences are about as far off as the measured ones are large. Against 19 etch rates of Si, Ge and their compounds, each taken as one site's barrier, it's 27 kJ/mol (30%) off, and orders only 16 of 21 clear pairs rightly, so it doesn't predict selectivities. Its 22 activation energies are 30 kJ/mol (51%) too low on average. No molecule tested an oxidation, fluoride's attack on Si, or any bond of Si or Ge but Si–O, and nothing tested HfO₂, ZrO₂, a low-k film or any III–V compound but AlN. For Si–O bonds, ωB97M-V's barriers are 13 kJ/mol (19%) too high on average for four methylsiloxanes with H₃O⁺ and OH⁻, but 30 (30%) too low against six etch rates of silica. In our own tests, three new searches in place of the one, with an earlier and less thorough way of following them up, moved 102 barriers by 4 kJ/mol (6%) on average, 13 of them by over 10, and by at most 26. Converging and vibrating the structures again in a triple-zeta basis on every atom moved 21 smaller cases' barriers by 1.2 kJ/mol (1.4%) on average, and by at most 4. The forces leave out the grid's response. Adding it, on a finer grid, moved 34 structures' free energies by 0.3 kJ/mol on average (0.4% of a typical barrier), and by at most 3.", "separate_reactants": {"about": "The zero of every level is the cluster alone at 1 mol/L, and the etchant together with its waters at 1 mol/L, each in the continuum.", "cluster": {"centre": "Si2", "centre's_charge": 1.96, "centre's_neighbours": [{"atoms": "Si2–O7", "group": "O(Si), which leaves", "length_ang": 1.622, "bond_order": 0.72, "charge": -1.02, "hydrogen_bonds_accepted": 0}, {"atoms": "Si2–O1", "group": "OH", "length_ang": 1.63, "bond_order": 0.76, "charge": -0.91, "hydrogen_bonds_accepted": 0, "angle_from_the_leaving_atom": 111}, {"atoms": "Si2–O3", "group": "O(Si)", "length_ang": 1.622, "bond_order": 0.72, "charge": -1.02, "hydrogen_bonds_accepted": 0, "angle_from_the_leaving_atom": 109}, {"atoms": "Si2–O5", "group": "O(Si)", "length_ang": 1.616, "bond_order": 0.73, "charge": -1.02, "hydrogen_bonds_accepted": 0, "angle_from_the_leaving_atom": 110}], "highest_filled_eV": -11.045, "lowest_empty_eV": 0.694}, "etchant_with_its_waters": {"molecules": "C₂H₄O₂ + 3 H₂O", "highest_filled_eV": -10.681}}, "mechanism": "associative: the centre takes a new group, and the bond breaks afterwards", "lowest_path_found": [{"point": "the reactants' complex", "molecules": "Si₄H₁₀O₄ + C₂H₄O₂ + 3 H₂O", "free_energy_at_25_C_kJ_per_mol": {"ωB97M-V": 14.9, "PBE0-D3(BJ)": 13.5, "r²SCAN-D4": 11.5, "LC-ωPBE-D3(BJ)": 16.0, "ωB97M-V in C-PCM": 20.3}, "energy_without_thermal_terms_by_ωB97M-V_kJ_per_mol": -50.7, "centre": "Si2", "centre's_charge": 1.94, "centre's_neighbours": [{"atoms": "Si2–O7", "group": "O(Si), which leaves", "length_ang": 1.622, "bond_order": 0.72, "charge": -1.01, "hydrogen_bonds_accepted": 0}, {"atoms": "Si2–O1", "group": "OH", "length_ang": 1.631, "bond_order": 0.75, "charge": -0.91, "hydrogen_bonds_accepted": 1, "angle_from_the_leaving_atom": 111}, {"atoms": "Si2–O3", "group": "O(Si)", "length_ang": 1.621, "bond_order": 0.73, "charge": -1.01, "hydrogen_bonds_accepted": 0, "angle_from_the_leaving_atom": 109}, {"atoms": "Si2–O5", "group": "O(Si)", "length_ang": 1.617, "bond_order": 0.74, "charge": -1.01, "hydrogen_bonds_accepted": 0, "angle_from_the_leaving_atom": 108}]}, {"point": "saddle 1", "what": "Between the two ends of its descents, Si2–O12 forms, H26 moves from O9 to O1 and H35 moves from O1 to O15.", "unstable_mode_per_cm": "75i", "that_mode_mostly_changes": ["Si2–O12"], "free_energy_at_25_C_kJ_per_mol": {"ωB97M-V": 73.1, "PBE0-D3(BJ)": 70.0, "r²SCAN-D4": 61.9, "LC-ωPBE-D3(BJ)": 71.5, "ωB97M-V in C-PCM": 83.3}, "energy_without_thermal_terms_by_ωB97M-V_kJ_per_mol": 1.3, "note": "By ωB97M-V, with the thermal terms, it lies under a neighbouring minimum, and so is no barrier from that side.", "centre": "Si2", "centre's_charge": 1.88, "centre's_neighbours": [{"atoms": "Si2–O7", "group": "O(Si), which leaves", "length_ang": 1.637, "bond_order": 0.71, "charge": -1.01, "hydrogen_bonds_accepted": 0}, {"atoms": "Si2–O1", "group": "OH", "length_ang": 1.657, "bond_order": 0.71, "charge": -0.86, "hydrogen_bonds_accepted": 1, "angle_from_the_leaving_atom": 119}, {"atoms": "Si2–O3", "group": "O(Si)", "length_ang": 1.693, "bond_order": 0.61, "charge": -1.01, "hydrogen_bonds_accepted": 1, "angle_from_the_leaving_atom": 97}, {"atoms": "Si2–O5", "group": "O(Si)", "length_ang": 1.64, "bond_order": 0.7, "charge": -1.01, "hydrogen_bonds_accepted": 0, "angle_from_the_leaving_atom": 119}, {"atoms": "Si2–O12", "group": "O(C)", "length_ang": 2.185, "bond_order": 0.26, "charge": -0.64, "hydrogen_bonds_accepted": 0, "angle_from_the_leaving_atom": 82}], "other_changing_bonds": [{"atoms": "O1–H35", "length_ang": 1.44, "bond_order": 0.22}, {"atoms": "O9–H26", "length_ang": 1.567, "bond_order": 0.16}, {"atoms": "O15–H35", "length_ang": 1.053, "bond_order": 0.6}]}, {"point": "intermediate 1", "what": "an adduct", "molecules": "Si₄C₂H₁₃O₆⁻ + H₃O⁺ + 2 H₂O", "free_energy_at_25_C_kJ_per_mol": {"ωB97M-V": 79.2, "PBE0-D3(BJ)": 75.9, "r²SCAN-D4": 69.8, "LC-ωPBE-D3(BJ)": 78.0, "ωB97M-V in C-PCM": 89.1}, "energy_without_thermal_terms_by_ωB97M-V_kJ_per_mol": -5.2, "centre": "Si2", "centre's_charge": 1.86, "centre's_neighbours": [{"atoms": "Si2–O7", "group": "O(Si), which leaves", "length_ang": 1.749, "bond_order": 0.55, "charge": -0.98, "hydrogen_bonds_accepted": 1}, {"atoms": "Si2–O1", "group": "OH", "length_ang": 1.656, "bond_order": 0.74, "charge": -0.89, "hydrogen_bonds_accepted": 1, "angle_from_the_leaving_atom": 93}, {"atoms": "Si2–O3", "group": "O(Si)", "length_ang": 1.672, "bond_order": 0.66, "charge": -1.0, "hydrogen_bonds_accepted": 1, "angle_from_the_leaving_atom": 94}, {"atoms": "Si2–O5", "group": "O(Si)", "length_ang": 1.656, "bond_order": 0.68, "charge": -1.0, "hydrogen_bonds_accepted": 0, "angle_from_the_leaving_atom": 91}, {"atoms": "Si2–O12", "group": "O(C)", "length_ang": 1.948, "bond_order": 0.39, "charge": -0.63, "hydrogen_bonds_accepted": 0, "angle_from_the_leaving_atom": 176}]}, {"point": "saddle 2", "what": "Between the two ends of its descents, H16 moves from O14 to O7.", "unstable_mode_per_cm": "517i", "that_mode_mostly_changes": ["O7–H16", "O14–H16"], "free_energy_at_25_C_kJ_per_mol": {"ωB97M-V": 72.4, "PBE0-D3(BJ)": 69.1, "r²SCAN-D4": 62.7, "LC-ωPBE-D3(BJ)": 68.8, "ωB97M-V in C-PCM": 77.1}, "energy_without_thermal_terms_by_ωB97M-V_kJ_per_mol": 3.9, "note": "By ωB97M-V, with the thermal terms, it lies under a neighbouring minimum, and so is no barrier from that side.", "centre": "Si2", "centre's_charge": 1.86, "centre's_neighbours": [{"atoms": "Si2–O7", "group": "OH(Si), which leaves", "length_ang": 1.809, "bond_order": 0.47, "charge": -0.9, "hydrogen_bonds_accepted": 0}, {"atoms": "Si2–O1", "group": "OH", "length_ang": 1.655, "bond_order": 0.73, "charge": -0.89, "hydrogen_bonds_accepted": 1, "angle_from_the_leaving_atom": 90}, {"atoms": "Si2–O3", "group": "O(Si)", "length_ang": 1.65, "bond_order": 0.69, "charge": -1.02, "hydrogen_bonds_accepted": 0, "angle_from_the_leaving_atom": 91}, {"atoms": "Si2–O5", "group": "O(Si)", "length_ang": 1.654, "bond_order": 0.67, "charge": -1.01, "hydrogen_bonds_accepted": 0, "angle_from_the_leaving_atom": 89}, {"atoms": "Si2–O12", "group": "O(C)", "length_ang": 1.876, "bond_order": 0.44, "charge": -0.64, "hydrogen_bonds_accepted": 0, "angle_from_the_leaving_atom": 177}], "other_changing_bonds": [{"atoms": "O7–H16", "length_ang": 1.205, "bond_order": 0.41}, {"atoms": "O14–H16", "length_ang": 1.206, "bond_order": 0.42}]}, {"point": "intermediate 2", "what": "an adduct", "molecules": "Si₄C₂H₁₄O₆ + 3 H₂O", "free_energy_at_25_C_kJ_per_mol": {"ωB97M-V": 74.3, "PBE0-D3(BJ)": 73.7, "r²SCAN-D4": 69.9, "LC-ωPBE-D3(BJ)": 72.1, "ωB97M-V in C-PCM": 75.8}, "energy_without_thermal_terms_by_ωB97M-V_kJ_per_mol": 0.7, "centre": "Si2", "centre's_charge": 1.87, "centre's_neighbours": [{"atoms": "Si2–O7", "group": "OH(Si), which leaves", "length_ang": 1.863, "bond_order": 0.41, "charge": -0.84, "hydrogen_bonds_accepted": 0}, {"atoms": "Si2–O1", "group": "OH", "length_ang": 1.651, "bond_order": 0.74, "charge": -0.89, "hydrogen_bonds_accepted": 1, "angle_from_the_leaving_atom": 89}, {"atoms": "Si2–O3", "group": "O(Si)", "length_ang": 1.645, "bond_order": 0.7, "charge": -1.02, "hydrogen_bonds_accepted": 0, "angle_from_the_leaving_atom": 89}, {"atoms": "Si2–O5", "group": "O(Si)", "length_ang": 1.65, "bond_order": 0.68, "charge": -1.01, "hydrogen_bonds_accepted": 0, "angle_from_the_leaving_atom": 86}, {"atoms": "Si2–O12", "group": "O(C)", "length_ang": 1.835, "bond_order": 0.47, "charge": -0.64, "hydrogen_bonds_accepted": 0, "angle_from_the_leaving_atom": 176}]}, {"point": "saddle 3", "what": "Between the two ends of its descents, Si2–O7 breaks.", "unstable_mode_per_cm": "106i", "that_mode_mostly_changes": ["Si2–O7"], "free_energy_at_25_C_kJ_per_mol": {"ωB97M-V": 77.5, "PBE0-D3(BJ)": 81.4, "r²SCAN-D4": 78.2, "LC-ωPBE-D3(BJ)": 80.4, "ωB97M-V in C-PCM": 78.1}, "energy_without_thermal_terms_by_ωB97M-V_kJ_per_mol": 9.1, "centre": "Si2", "centre's_charge": 1.91, "centre's_neighbours": [{"atoms": "Si2–O7", "group": "OH(Si), which leaves", "length_ang": 2.347, "bond_order": 0.17, "charge": -0.87, "hydrogen_bonds_accepted": 0}, {"atoms": "Si2–O1", "group": "OH", "length_ang": 1.637, "bond_order": 0.75, "charge": -0.88, "hydrogen_bonds_accepted": 1, "angle_from_the_leaving_atom": 80}, {"atoms": "Si2–O3", "group": "O(Si)", "length_ang": 1.615, "bond_order": 0.75, "charge": -1.0, "hydrogen_bonds_accepted": 0, "angle_from_the_leaving_atom": 82}, {"atoms": "Si2–O5", "group": "O(Si)", "length_ang": 1.623, "bond_order": 0.72, "charge": -1.01, "hydrogen_bonds_accepted": 0, "angle_from_the_leaving_atom": 79}, {"atoms": "Si2–O12", "group": "O(C)", "length_ang": 1.73, "bond_order": 0.57, "charge": -0.66, "hydrogen_bonds_accepted": 0, "angle_from_the_leaving_atom": 178}]}, {"point": "the products' complex", "molecules": "Si₃C₂H₁₀O₅ + SiH₄O + 3 H₂O", "free_energy_at_25_C_kJ_per_mol": {"ωB97M-V": 55.7, "PBE0-D3(BJ)": 53.9, "r²SCAN-D4": 52.1, "LC-ωPBE-D3(BJ)": 56.1, "ωB97M-V in C-PCM": 59.7}, "energy_without_thermal_terms_by_ωB97M-V_kJ_per_mol": -7.8, "centre": "Si2", "centre's_charge": 1.95, "centre's_neighbours": [{"atoms": "Si2–O7", "group": "OH(Si), which leaves", "length_ang": 3.828, "bond_order": 0, "charge": -0.9, "hydrogen_bonds_accepted": 1}, {"atoms": "Si2–O1", "group": "OH", "length_ang": 1.616, "bond_order": 0.79, "charge": -0.91, "hydrogen_bonds_accepted": 1}, {"atoms": "Si2–O3", "group": "O(Si)", "length_ang": 1.604, "bond_order": 0.76, "charge": -1.01, "hydrogen_bonds_accepted": 0}, {"atoms": "Si2–O5", "group": "O(Si)", "length_ang": 1.609, "bond_order": 0.75, "charge": -1.01, "hydrogen_bonds_accepted": 0}, {"atoms": "Si2–O12", "group": "O(C)", "length_ang": 1.665, "bond_order": 0.63, "charge": -0.68, "hydrogen_bonds_accepted": 0}], "imaginary_modes_counted_as_real_per_cm": ["10i"]}], "barrier": {"at_25_C_kJ_per_mol": {"ωB97M-V": 79.2, "PBE0-D3(BJ)": 81.4, "r²SCAN-D4": 78.2, "LC-ωPBE-D3(BJ)": 80.4, "ωB97M-V in C-PCM": 89.1}, "range_over_the_methods_kJ_per_mol": 10.9, "that_range_as_percent_of_ωB97M-V's_barrier": 14, "by_ωB97M-V_it_runs": "from the separate reactants to intermediate 1", "its_parts_by_ωB97M-V_kJ_per_mol": {"energy_in_a_vacuum": -9.0, "the_continuum": 3.8, "zero_point_energy": 16.9, "thermal_enthalpy": -6.9, "minus_T_times_entropy": 74.3}, "the_same_rise_by_the_structures'_B3LYP-D4_kJ_per_mol": 79.5}, "rates": [{"celsius": 25, "barrier_by_ωB97M-V_kJ_per_mol": 79.2, "log10_of_the_rate_per_second_with_1_mol_per_L_of_etchant": {"ωB97M-V": -1.1, "PBE0-D3(BJ)": -1.5, "r²SCAN-D4": -0.9, "LC-ωPBE-D3(BJ)": -1.3, "ωB97M-V in C-PCM": -2.8}, "log10_of_the_dilute_rate_constant_from_the_separate_reactants_by_ωB97M-V_L_per_mol_s": -1.1}, {"celsius": 80, "barrier_by_ωB97M-V_kJ_per_mol": 92.1, "log10_of_the_rate_per_second_with_1_mol_per_L_of_etchant": {"ωB97M-V": -0.8, "PBE0-D3(BJ)": -0.9, "r²SCAN-D4": -0.4, "LC-ωPBE-D3(BJ)": -0.7, "ωB97M-V in C-PCM": -2.2}}], "net_reaction": {"about": "That bond's reaction with the neutral reagent, between separate molecules in the continuum with no explicit water, each at 1 mol/L but for water, which is pure. Against eight measured equilibria, ωB97M-V's net reactions are 28 kJ/mol (109%) too favourable for the four in which HF replaces a borate's OH, and 6 (47%) off on average for the rest.", "smiles": "CC(=O)O + O[Si](O[SiH3])(O[SiH3])O[SiH3] >> CC(=O)O[Si](O)(O[SiH3])O[SiH3] + O[SiH3]", "free_energy_at_25_C_kJ_per_mol": {"ωB97M-V": 25.7, "PBE0-D3(BJ)": 29.9, "r²SCAN-D4": 27.0, "LC-ωPBE-D3(BJ)": 29.6, "CCSD(T)": 27.7, "ωB97M-V in C-PCM": 26.9}, "energy_without_thermal_terms_by_ωB97M-V_kJ_per_mol": 20.7}, "starts_in_the_search": 9220, "series": ["Si–OSiH₃, with OH or OSiH₃ on the centre, in which what changes is the number of OSiH₃ groups on the centre", "Si(OSiH₃)₂R–OSiH₃, in which what changes is the group R on the centre", "Si(OH)–OSiH₃, with OSiH₃ or NHSiH₃ on the centre, in which what changes is the number of NHSiH₃ groups on the centre", "M(OSiH₃)₂(OH)–OSiH₃, in which what changes is the element M", "Si(OSiH₃)₂(OH)–OSiH₃ with each etchant"], "structures_ang": {"the separate cluster": ["O -2.136 1.673 -0.412", "Si -0.853 0.694 -0.181", "O -0.679 -0.334 -1.424", "Si -0.400 -1.881 -1.924", "O -1.164 -0.119 1.180", "Si -0.639 -0.753 2.608", "O 0.509 1.562 -0.025", "Si 2.131 1.660 -0.311", "H -2.162 2.243 -1.194", "H -0.120 -2.741 -0.749", "H 0.766 -1.879 -2.837", "H -1.598 -2.378 -2.639", "H -0.802 -2.225 2.562", "H 0.788 -0.408 2.813", "H -1.459 -0.191 3.706", "H 2.403 2.894 -1.083", "H 2.575 0.473 -1.080", "H 2.839 1.712 0.989"], "the reactants' complex": ["O -1.641 0.727 0.929", "Si -1.025 0.978 -0.559", "O -2.280 1.214 -1.557", "Si -3.864 0.921 -1.906", "O -0.059 2.275 -0.563", "Si 1.382 2.955 -0.989", "O -0.168 -0.302 -1.070", "Si -0.125 -1.737 -1.875", "O 1.975 -1.744 0.798", "C 2.569 -0.577 0.662", "C 3.643 -0.563 -0.386", "O 2.267 0.419 1.320", "O 0.088 -1.985 2.569", "O 0.128 0.776 2.917", "O -2.439 -1.920 1.430", "H -1.025 0.799 1.713", "H -4.134 1.449 -3.262", "H -4.731 1.604 -0.916", "H -4.123 -0.538 -1.868", "H 1.106 4.082 -1.911", "H 2.050 3.465 0.228", "H 2.239 1.957 -1.667", "H -0.487 -2.843 -0.960", "H -1.092 -1.696 -3.000", "H 1.243 -1.939 -2.400", "H 1.227 -1.759 1.494", "H 3.162 -0.599 -1.376", "H 4.280 -1.455 -0.294", "H 4.242 0.352 -0.310", "H 0.026 -1.101 2.985", "H -0.791 -2.097 2.132", "H 0.974 0.701 2.405", "H 0.224 1.535 3.511", "H -2.296 -0.977 1.197", "H -2.545 -2.375 0.580"], "saddle 1": ["O -0.285 -0.661 -1.014", "Si 0.001 -0.151 0.537", "O -1.612 -0.206 1.048", "Si -2.474 -1.327 1.890", "O 0.606 -1.224 1.620", "Si 2.036 -1.956 1.997", "O 0.238 1.446 0.804", "Si 1.409 2.588 0.601", "O 1.972 -0.692 -2.220", "C 2.633 -0.313 -1.217", "C 4.128 -0.136 -1.307", "O 2.093 -0.060 -0.088", "O -2.997 2.075 0.396", "O -3.868 1.003 -1.889", "O -2.488 -1.059 -2.111", "H -3.713 1.604 -2.635", "H -2.087 -1.344 3.322", "H -3.903 -0.950 1.781", "H -2.282 -2.684 1.320", "H 3.032 -0.989 2.511", "H 2.593 -2.710 0.851", "H 1.715 -2.920 3.079", "H 0.782 3.876 0.988", "H 2.572 2.349 1.487", "H 1.849 2.690 -0.809", "H 0.523 -0.724 -1.622", "H 4.381 0.908 -1.062", "H 4.614 -0.774 -0.553", "H 4.507 -0.385 -2.306", "H -2.447 1.310 0.691", "H -2.370 2.807 0.291", "H -2.952 -1.791 -1.669", "H -3.082 -0.181 -2.017", "H -3.556 1.487 -1.072", "H -1.567 -0.906 -1.623"], "intermediate 1": ["O 0.581 1.519 0.102", "Si -0.032 0.016 0.432", "O 0.183 -1.201 -0.694", "Si -0.875 -1.951 -1.734", "O -1.043 -0.289 1.709", "Si -2.652 -0.209 2.052", "O 1.365 -0.443 1.378", "Si 1.339 -1.153 2.874", "O -1.344 2.492 -1.382", "C -2.048 1.474 -1.230", "C -3.422 1.361 -1.832", "O -1.662 0.447 -0.545", "O 2.806 -1.524 -1.696", "O 3.634 -0.104 0.272", "O 3.126 2.330 -0.286", "H 2.752 -0.253 0.789", "H -1.220 -1.093 -2.889", "H -2.099 -2.395 -1.032", "H -0.145 -3.140 -2.236", "H -3.432 -1.180 1.249", "H -2.783 -0.561 3.486", "H -3.187 1.158 1.846", "H 2.757 -1.465 3.186", "H 0.821 -0.243 3.923", "H 0.567 -2.418 2.880", "H -0.015 2.065 -0.477", "H -4.156 1.216 -1.024", "H -3.464 0.469 -2.475", "H -3.677 2.256 -2.412", "H 1.874 -1.450 -1.388", "H 2.822 -1.101 -2.569", "H 3.587 0.894 0.024", "H 3.467 -0.637 -0.585", "H 3.406 2.964 0.392", "H 2.165 2.147 -0.107"], "saddle 2": ["O 0.419 1.175 -0.384", "Si -0.226 -0.309 -0.035", "O -0.034 -1.550 -1.105", "Si -0.908 -2.189 -2.348", "O -1.050 -0.586 1.372", "Si -2.614 -0.548 1.892", "O 1.300 -0.766 0.822", "Si 1.440 -1.130 2.450", "O -1.645 2.167 -1.674", "C -2.318 1.140 -1.487", "C -3.729 1.003 -1.986", "O -1.866 0.101 -0.849", "O 4.458 1.400 0.403", "O 3.273 -0.682 -0.560", "O 2.153 2.557 1.191", "H 2.294 -0.754 0.140", "H -1.162 -1.184 -3.408", "H -2.196 -2.745 -1.871", "H -0.089 -3.287 -2.916", "H -3.437 -1.559 1.188", "H -2.579 -0.871 3.339", "H -3.210 0.797 1.711", "H 2.891 -1.360 2.651", "H 1.005 0.004 3.294", "H 0.700 -2.361 2.796", "H -0.200 1.755 -0.898", "H -4.395 0.792 -1.135", "H -3.787 0.140 -2.668", "H -4.057 1.912 -2.504", "H 4.866 1.979 -0.259", "H 3.653 1.890 0.728", "H 3.822 -1.475 -0.441", "H 3.815 0.116 -0.227", "H 1.926 2.382 2.117", "H 1.491 2.046 0.660"], "intermediate 2": ["O 0.378 1.150 -0.502", "Si -0.272 -0.296 -0.042", "O -0.030 -1.621 -0.985", "Si -0.867 -2.417 -2.163", "O -1.011 -0.474 1.422", "Si -2.546 -0.404 2.027", "O 1.315 -0.669 0.859", "Si 1.476 -0.860 2.532", "O -1.727 1.993 -1.844", "C -2.382 0.982 -1.554", "C -3.798 0.777 -2.008", "O -1.901 0.007 -0.831", "O 4.505 1.520 0.075", "O 3.392 -0.830 -0.509", "O 2.177 2.677 0.872", "H 2.185 -0.747 0.260", "H -1.174 -1.519 -3.302", "H -2.126 -2.985 -1.625", "H 0.006 -3.518 -2.633", "H -3.387 -1.481 1.454", "H -2.426 -0.596 3.490", "H -3.164 0.914 1.753", "H 2.933 -1.044 2.724", "H 1.025 0.357 3.233", "H 0.753 -2.061 2.993", "H -0.246 1.686 -1.055", "H -4.444 0.641 -1.126", "H -3.855 -0.150 -2.600", "H -4.149 1.627 -2.605", "H 5.122 1.452 0.819", "H 3.703 1.980 0.439", "H 3.872 0.034 -0.344", "H 3.187 -0.845 -1.458", "H 1.973 2.602 1.817", "H 1.503 2.116 0.416"], "saddle 3": ["O 0.282 0.974 -0.855", "Si -0.751 -0.239 -0.477", "O -0.689 -1.598 -1.348", "Si 0.072 -3.063 -1.446", "O -1.173 -0.408 1.080", "Si -2.428 -0.087 2.108", "O 1.235 -1.099 0.433", "Si 1.381 -1.431 2.055", "O -1.670 2.296 -2.098", "C -2.533 1.488 -1.753", "C -3.993 1.657 -2.042", "O -2.245 0.384 -1.085", "O 4.195 1.656 0.424", "O 3.449 -0.611 -0.864", "O 1.648 2.360 1.130", "H 2.076 -0.912 -0.093", "H -0.683 -3.845 -2.452", "H 0.030 -3.770 -0.147", "H 1.469 -2.903 -1.905", "H -3.593 -0.935 1.762", "H -1.957 -0.404 3.473", "H -2.803 1.343 2.017", "H 2.763 -1.922 2.291", "H 1.161 -0.220 2.881", "H 0.411 -2.480 2.432", "H -0.180 1.665 -1.391", "H -4.549 1.657 -1.092", "H -4.347 0.795 -2.628", "H -4.177 2.589 -2.590", "H 4.711 1.447 1.218", "H 3.306 1.939 0.759", "H 3.285 -0.389 -1.793", "H 3.784 0.227 -0.446", "H 1.374 1.991 1.983", "H 1.139 1.849 0.460"], "the products' complex": ["O 1.962 0.117 -0.609", "Si 0.620 0.899 -0.163", "O 0.954 2.408 0.265", "Si 1.680 3.887 0.237", "O -0.528 0.828 -1.288", "Si -1.534 1.487 -2.419", "O -0.491 -2.731 -0.661", "Si -2.058 -2.297 -0.961", "O -1.140 -0.715 2.834", "C -0.974 0.184 2.025", "C -1.860 1.384 1.897", "O 0.063 0.096 1.185", "O 2.905 -1.772 1.321", "O 0.425 -2.911 1.815", "O 1.569 -1.909 -2.209", "H 1.874 -0.648 -1.262", "H 1.558 4.481 1.586", "H 3.107 3.731 -0.128", "H 0.994 4.741 -0.760", "H -1.220 0.888 -3.735", "H -2.931 1.181 -2.040", "H -1.328 2.953 -2.461", "H -2.962 -3.472 -0.855", "H -2.526 -1.258 -0.013", "H -2.102 -1.778 -2.347", "H 2.288 -2.559 -2.187", "H -2.366 1.349 0.919", "H -1.257 2.303 1.928", "H -2.611 1.391 2.695", "H 2.674 -1.036 0.717", "H 3.305 -1.345 2.094", "H -0.167 -2.824 0.288", "H 1.329 -2.527 1.704", "H -0.079 -2.212 2.280", "H 0.827 -2.315 -1.693"]}, "run_times": ["search by a learned potential (OrbMol-v2) plus a model of solvation (35 atoms): 1,040 s on 32 vCPUs (AMD EPYC).", "convergence of saddles, with the descents to their ends, by B3LYP-D4 in C-PCM water, in PySCF, 5 runs (35 atoms): 417 to 1,616 s each on 16 vCPUs (AMD EPYC, Intel Xeon).", "relaxation of the lowest candidates by B3LYP-D4 in C-PCM water, in PySCF, 5 runs (35 atoms): 68 to 1,083 s each on 16 vCPUs (AMD EPYC, Intel Xeon).", "vibrations by B3LYP-D4 in C-PCM water, in PySCF, 7 runs (35 atoms): 1,172 to 2,199 s each on 32 vCPUs (AMD EPYC, Intel Xeon).", "def2-TZVPD single points in PySCF, in four functionals in SMD water, and in ωB97M-V also in C-PCM and a vacuum, 9 runs (35 atoms): 1,156 to 1,364 s each on 8 vCPUs (AMD EPYC, Intel Xeon).", "search by a learned potential (OrbMol-v2) plus a model of solvation, 3 runs (17 to 20 atoms): 213 to 685 s each on 16 vCPUs (AMD EPYC).", "relaxation of the lowest candidates by B3LYP-D4 in C-PCM water, in PySCF, 2 runs (18 to 20 atoms): 242 to 395 s each on 8 vCPUs (AMD EPYC).", "vibrations by B3LYP-D4 in C-PCM water, in PySCF, 3 runs (17 to 20 atoms): 131 to 479 s each on 16 vCPUs (AMD EPYC, Intel Xeon).", "relaxation of the lowest candidates by B3LYP-D4 in C-PCM water, in PySCF, 3 runs (6 to 17 atoms): 17 to 272 s each on 4 vCPUs (AMD EPYC).", "search by a learned potential (OrbMol-v2) plus a model of solvation, 2 runs (6 to 8 atoms): 18 to 22 s each on 4 vCPUs (AMD EPYC).", "vibrations by B3LYP-D4 in C-PCM water, in PySCF, 2 runs (6 to 8 atoms): 21 to 50 s each on 4 vCPUs (AMD EPYC).", "def2-TZVPD single points in PySCF, in four functionals in SMD water, and in ωB97M-V also in C-PCM and a vacuum, 5 runs (6 to 20 atoms): 39 to 423 s each on 4 vCPUs (AMD EPYC)."]}